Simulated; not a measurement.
{"property": "hyperfine couplings of a paramagnetic defect, as ESR and ENDOR would see them", "host": "anatase TiO₂", "formula": "TiO2", "defect": "Ni on a site of Ti", "symbol": "Ni_Ti", "charge": 2, "spin_S": "1", "method": "Every coupling is calculated by DFT, and not measured, in the plane-wave PAW program VASP 6.6.1 (a patched build), with the tensors as in Szász, Hornos, Marsman and Gali (Phys. Rev. B 88, 075202). Each is under its method's name: the screened hybrid HSE06; DD-PBE0, an unscreened hybrid with a share of 1/ε∞ = 0.166 of exact exchange (with ε∞ from r²SCAN in our DFT code); the meta-GGA r²SCAN; or the GGA PBEsol. With less exact exchange a trapped carrier tends to spread further. The cell has 162 sites, on r²SCAN's lattice from our DFT code, with the Γ point alone, a cutoff of 450 eV and the PAW files Ni_pv, O and Ti_sv. The starting structure and the spin came from an earlier search over sites, shapes and spins, in r²SCAN and HSE06 in our DFT code. HSE06 relaxed it at that spin, aiming at forces under 0.05 eV/Å. Each method was then made self-consistent at that one structure and spin, from HSE06's orbitals. The contact term includes VASP's perturbative term for the core's polarisation at Ni, O and Ti, which VASP finds with a GGA's potential in every method. No zero-field splitting is given, since this method can't give one for spins on heavier atoms or on separate anions. The calculation is scalar-relativistic, with no spin–orbit coupling, and so has no g shift and no orbital term. It has no vibrations either. Nuclear spins, moments and abundances are from EasySpin's table, after Stone (IAEA INDC(NDS)-0658 and 0650).", "lab_check": "For transition-metal guests' own nuclei, the method missed its check against 28 measured couplings: HSE06's median error in a coupling's size was 39%, with 8 within 30%. DD-PBE0's was 39%, r²SCAN's 51% and PBEsol's 48%. Even the 16 d³ and d⁵ ions of V to Fe, which have little orbital moment, were all too small in size in HSE06, by 30 to 57%. The 5 d⁷ and d⁸ ions of Co, Ni and Cu, whose orbital term is left out, were all too large, by 15 to 216%. For nuclei other than transition-metal guests' own, the method passed its check against 73 measured couplings of 45 centres: HSE06's median error in a coupling's size was 7%, with 65 within 30%. DD-PBE0's was 7%, r²SCAN's 10% and PBEsol's 19%. HSE06's median error in 16 measured quadrupole couplings' sizes was 8%, and 58 of 71 centres had the point group of their source's model. Signs weren't checked, and many of the measured values were read from abstracts or from others' tables. Another 8 measured centres have no finished calculation.", "known_error": "In tests in HSE06 on a few centres, the largest coupling of the atom with the most spin changed by up to 7% in a cell twice as large (5 centres, in SiC, AlN, Si₃N₄ and HfO₂), by up to 3% with a higher cutoff and finer grids (9 centres), and by under 1% when relaxed further (10). In the first two of those tests, weaker couplings changed by up to 11% and 6%. All of those were at the Γ point. For five more centres in smaller cells of InGaZnO₄, In₂O₃ and ZnO, three of them at a mean-value point, the higher cutoff and finer grids changed none by over 4%. In narrower gaps the spin reaches further, and the errors are larger: for Se⁺ in Si, in PBEsol, 512 sites on a mesh changed the nearest Si's coupling by about 20%, and a weaker one by over a factor of two. Each PAW file was tested on a few small radicals or free ions, against all-electron X2C in PySCF in the same functional, with the coupling's operator by our own code. Each isotope below has VASP's error in a for the worst test with s-like spin, and for the worst with pure p or d spin, whose a comes from polarisation alone, where there was such a test. Those errors are percentages of the all-electron HSE06 value, and a positive one lies on the side away from zero. With p or d spin, much of r²SCAN's and PBEsol's difference from HSE06 in a is this error in the core's treatment, so b and the atoms' spins compare the functionals more fairly. The field gradients weren't tested in that way. Quadrupole couplings of B, Zn, Ga, Ge and In may be somewhat off. Searching 47 defects again, with three times the random moves, found a state that was over 0.1 eV lower at 5 of their 154 stable charges (3%), all in oxides.", "definitions": "Couplings are for H = S·A·I, with the state's whole spin S, and include the sign of the isotope's magnetic moment. The isotropic part a is the contact term. The axial part b is half of the dipolar principal value of largest size, so an axial tensor has a + 2b along its axis and a − b across it. At g = 2, 28.0 MHz splits a line by 1 mT. Vzz is the electric field gradient's principal value of largest size, and η is |Vxx − Vyy|/|Vzz|. In the methods other than HSE06, b and Vzz are from the principal values whose axes lie nearest to HSE06's. An atom's spin is the net spin, in electrons, of all the space that is nearer to it than to any other atom, so a vacancy's is shared among its neighbours. The parts by angular momentum are those within its PAW sphere, which misses much of a diffuse orbital and can take in some of a neighbour's. Places are in Å from the defect's middle. They and the axes are in the Cartesian frame of the primitive cell below. A small v is a vacancy.", "notes": ["The search met a lower state, at this charge or another, in which the host had rearranged further or another defect had formed. That state wasn't taken as a start.", "Another state, with S = 3, was relaxed too, and in HSE06 lies 0.18 eV above this one."], "structure_in_HSE06": {"in_words": "One Ni lies on a 6-fold site of Ti, with 6 O at 1.84 to 1.86 Å.", "atoms_as_element_x_y_z_spin": ["Ni 0.00 0.00 0.00 0.00", "O -0.05 -1.80 -0.38 0.01", "O 1.80 0.05 0.38 0.01", "O -1.84 0.01 0.12 0.93", "O 0.00 1.84 -0.12 0.93", "O 0.04 0.10 -1.86 0.00", "O -0.10 -0.03 1.86 0.00"]}, "spin_on_all_atoms_by_element": {"HSE06": {"Ni": 0.0, "O": 2.06, "Ti": -0.06}, "DD-PBE0": {"Ni": 0.05, "O": 2.01, "Ti": -0.06}, "r²SCAN": {"Ni": 0.11, "O": 1.96, "Ti": -0.07}, "PBEsol": {"Ni": 0.24, "O": 1.82, "Ti": -0.06}}, "isotopes": {"⁶¹Ni": {"I": "3/2", "γ/2π_MHz/T": -3.811, "Q_barn": 0.162, "natural_abundance_percent": 1.1399, "tests_on_radicals": {"with pure d spin": {"all_electron_a_in_HSE06_MHz": 123, "VASP's_error_percent": {"HSE06": -24, "r²SCAN": -6, "PBEsol": -15}}, "VASP's_error_in_b_in_HSE06_percent": 5}}, "¹⁷O": {"I": "5/2", "γ/2π_MHz/T": -5.774, "Q_barn": -0.0256, "natural_abundance_percent": 0.038, "tests_on_radicals": {"with s-like spin": {"all_electron_a_in_HSE06_MHz": -275, "VASP's_error_percent": {"HSE06": 3, "r²SCAN": 15, "PBEsol": 6}}, "with pure p spin": {"all_electron_a_in_HSE06_MHz": -58.8, "VASP's_error_percent": {"HSE06": 5, "r²SCAN": 69, "PBEsol": 19}}, "VASP's_error_in_b_in_HSE06_percent": 2}}, "⁴⁷Ti": {"I": "5/2", "γ/2π_MHz/T": -2.404, "Q_barn": 0.302, "natural_abundance_percent": 7.44, "tests_on_radicals": {"with pure d spin": {"all_electron_a_in_HSE06_MHz": 54.8, "VASP's_error_percent": {"HSE06": 21, "r²SCAN": -7}}, "with s-like spin": {"all_electron_a_in_HSE06_MHz": -40.1, "VASP's_error_percent": {"HSE06": -18, "r²SCAN": 28, "PBEsol": -20}}, "VASP's_error_in_b_in_HSE06_percent": 6}}}, "about_the_shells": "No symmetry was imposed on the runs. The approximate point group has those of the crystal's operations that keep the nearby atoms within 0.07 Å (0.2 Å in a flexible network, if its bonds match), and the main spins and their couplings within 15%, in HSE06 or on a mesh if one was run. Spins and tensors are averaged over it, since the supercell and its k-point often have less symmetry than the defect. Where they split like nuclei by more than that, the group found is too low. A shell is the nuclei of one element that lie about as far from the defect's middle and whose principal values match within about 5% of the largest, by symmetry or by chance. Its values are their mean, and its place, neighbours and axis are those of one of them. Only the defect's own atoms, those with the most spin and the most strongly coupled are given, and none that lies nearly as close to the defect's image in the next cell. The values are for one frozen structure, whose spin can be gathered on fewer atoms than ESR finds. A real centre that hops or tunnels between like distortions shows their average, and one on another of the host's sites may differ.", "approximate_point_group": "C2", "shells": [{"nucleus": "⁶¹Ni", "count": 1, "role": "the defect's own", "place_Å": "0.00 0.00 0.00", "from_the_nearest_atom_with_the_most_spin_Å": 1.84, "neighbours": "6 O at 1.84 to 1.86 Å", "spin_on_each_atom": {"HSE06": 0.003, "DD-PBE0": 0.052, "r²SCAN": 0.107, "PBEsol": 0.237}, "spin_in_its_sphere_in_HSE06": {"s": -0.005, "p": -0.009, "d": 0.01}, "isotropic_a_MHz": {"HSE06": 18.1, "DD-PBE0": 17.5, "r²SCAN": 19.6, "PBEsol": 18.7}, "core's_part_of_a_in_HSE06_MHz": 0.07, "axial_b_MHz": {"HSE06": 3.35, "DD-PBE0": 4.83, "r²SCAN": 6.48, "PBEsol": 12.8}, "principal_values_in_HSE06_MHz": [24.8, 15.9, 13.6], "axis_of_b_in_HSE06": "0.23 0.23 0.94", "quadrupole_coupling_eQVzz/h_MHz": {"HSE06": -14.9, "DD-PBE0": -16.3, "r²SCAN": -18.0, "PBEsol": -28.0}, "η_in_HSE06": 0.21}, {"nucleus": "¹⁷O", "count": 2, "role": "the one with the most spin in HSE06", "place_Å": "-1.84 0.01 0.12", "neighbours": "1 Ni at 1.84 Å and 2 Ti at 2.16 to 2.37 Å", "spin_on_each_atom": {"HSE06": 0.934, "DD-PBE0": 0.892, "r²SCAN": 0.855, "PBEsol": 0.697}, "spin_in_its_sphere_in_HSE06": {"s": 0.014, "p": 0.748}, "isotropic_a_MHz": {"HSE06": -30.7, "DD-PBE0": -25.6, "r²SCAN": -54.5, "PBEsol": -14.2}, "core's_part_of_a_in_HSE06_MHz": 60.6, "axial_b_MHz": {"HSE06": -66.2, "DD-PBE0": -63.9, "r²SCAN": -61.9, "PBEsol": -49.7}, "principal_values_in_HSE06_MHz": [-163, 40.8, 30.3], "axis_of_b_in_HSE06": "-0.01 1.00 0.01", "quadrupole_coupling_eQVzz/h_MHz": {"HSE06": -12.9, "DD-PBE0": -12.1, "r²SCAN": -11.3, "PBEsol": -7.39}, "η_in_HSE06": 0.88}, {"nucleus": "¹⁷O", "count": 2, "place_Å": "1.83 3.77 0.42", "from_the_nearest_atom_with_the_most_spin_Å": 2.72, "neighbours": "3 Ti at 1.91 to 2.00 Å", "spin_on_each_atom": {"HSE06": 0.034, "DD-PBE0": 0.041, "r²SCAN": 0.045, "PBEsol": 0.059}, "spin_in_its_sphere_in_HSE06": {"s": 0.001, "p": 0.03}, "isotropic_a_MHz": {"HSE06": -3.87, "DD-PBE0": -3.65, "r²SCAN": -4.96, "PBEsol": -2.89}, "core's_part_of_a_in_HSE06_MHz": 2.52, "axial_b_MHz": {"HSE06": -3.1, "DD-PBE0": -3.6, "r²SCAN": -3.94, "PBEsol": -4.72}, "principal_values_in_HSE06_MHz": [-10.1, -0.82, -0.74], "axis_of_b_in_HSE06": "0.42 0.88 0.21", "quadrupole_coupling_eQVzz/h_MHz": {"HSE06": -1.21, "DD-PBE0": -1.14, "r²SCAN": -1.04, "PBEsol": -1.11}, "η_in_HSE06": 0.89}, {"nucleus": "¹⁷O", "count": 2, "place_Å": "-3.76 1.91 -0.42", "from_the_nearest_atom_with_the_most_spin_Å": 2.75, "neighbours": "3 Ti at 1.92 to 1.99 Å", "spin_on_each_atom": {"HSE06": 0.032, "DD-PBE0": 0.037, "r²SCAN": 0.041, "PBEsol": 0.05}, "spin_in_its_sphere_in_HSE06": {"s": 0.001, "p": 0.029}, "isotropic_a_MHz": {"HSE06": -3.54, "DD-PBE0": -3.28, "r²SCAN": -4.43, "PBEsol": -2.53}, "core's_part_of_a_in_HSE06_MHz": 2.36, "axial_b_MHz": {"HSE06": -2.94, "DD-PBE0": -3.35, "r²SCAN": -3.63, "PBEsol": -3.98}, "principal_values_in_HSE06_MHz": [-9.43, -0.66, -0.54], "axis_of_b_in_HSE06": "0.88 -0.44 0.18", "quadrupole_coupling_eQVzz/h_MHz": {"HSE06": -1.23, "DD-PBE0": -1.18, "r²SCAN": -1.07, "PBEsol": -1.08}, "η_in_HSE06": 0.77}, {"nucleus": "¹⁷O", "count": 2, "place_Å": "-0.05 -1.80 -0.38", "from_the_nearest_atom_with_the_most_spin_Å": 2.59, "neighbours": "1 Ni at 1.84 Å and 2 Ti at 1.98 to 1.99 Å", "spin_on_each_atom": {"HSE06": 0.007, "DD-PBE0": 0.008, "r²SCAN": 0.008, "PBEsol": 0.035}, "spin_in_its_sphere_in_HSE06": {"p": 0.008}, "isotropic_a_MHz": {"HSE06": -0.6, "DD-PBE0": -0.43, "r²SCAN": -0.39, "PBEsol": 0.19}, "core's_part_of_a_in_HSE06_MHz": 0.66, "axial_b_MHz": {"HSE06": -3.18, "DD-PBE0": -3.3, "r²SCAN": -3.23, "PBEsol": -4.67}, "principal_values_in_HSE06_MHz": [-6.96, 4.62, 0.53], "axis_of_b_in_HSE06": "0.87 -0.45 -0.21", "quadrupole_coupling_eQVzz/h_MHz": {"HSE06": -7.96, "DD-PBE0": -7.75, "r²SCAN": -7.4, "PBEsol": -6.62}, "η_in_HSE06": 0.17}, {"nucleus": "⁴⁷Ti", "count": 2, "place_Å": "-3.99 0.03 -0.07", "from_the_nearest_atom_with_the_most_spin_Å": 2.16, "neighbours": "6 O at 1.81 to 2.16 Å", "spin_on_each_atom": {"HSE06": -0.016, "DD-PBE0": -0.016, "r²SCAN": -0.016, "PBEsol": -0.013}, "spin_in_its_sphere_in_HSE06": {"s": -0.001, "p": -0.002, "d": -0.015}, "isotropic_a_MHz": {"HSE06": 1.13, "DD-PBE0": 1.04, "r²SCAN": 1.59, "PBEsol": 0.86}, "core's_part_of_a_in_HSE06_MHz": -0.38, "axial_b_MHz": {"HSE06": 0.09, "DD-PBE0": 0.09, "r²SCAN": 0.07, "PBEsol": 0.06}, "principal_values_in_HSE06_MHz": [1.31, 1.12, 0.96], "quadrupole_coupling_eQVzz/h_MHz": {"HSE06": 31.4, "DD-PBE0": 30.6, "r²SCAN": 30.3, "PBEsol": 27.9}, "η_in_HSE06": 0.1}, {"nucleus": "⁴⁷Ti", "count": 2, "place_Å": "-1.94 0.03 2.48", "from_the_nearest_atom_with_the_most_spin_Å": 2.37, "neighbours": "6 O at 1.87 to 2.37 Å", "spin_on_each_atom": {"HSE06": -0.008, "DD-PBE0": -0.008, "r²SCAN": -0.009, "PBEsol": -0.008}, "spin_in_its_sphere_in_HSE06": {"p": -0.002, "d": -0.006}, "isotropic_a_MHz": {"HSE06": 0.7, "DD-PBE0": 0.68, "r²SCAN": 0.95, "PBEsol": 0.7}, "core's_part_of_a_in_HSE06_MHz": -0.17, "axial_b_MHz": {"HSE06": -0.05, "DD-PBE0": -0.05, "r²SCAN": -0.05, "PBEsol": -0.04}, "principal_values_in_HSE06_MHz": [0.77, 0.74, 0.61], "quadrupole_coupling_eQVzz/h_MHz": {"HSE06": 33.8, "DD-PBE0": 32.6, "r²SCAN": 32.6, "PBEsol": 27.6}, "η_in_HSE06": 0.18}], "agreement_between_methods": {"about": "Each is against HSE06. The overlap is 1 − Σ|s − s′|/Σ(|s| + |s′|) over all atoms, and is 1 where their spins are the same. The counts and the mean are over the shells above that have a principal value of 5 MHz or more in HSE06, and the mean is of the changes' sizes, in the principal value whose axis lies nearest to that of HSE06's largest.", "DD-PBE0": {"overlap_of_the_atoms'_spins": 0.96, "shells_with_the_same_sign_of_a": "5 of 5", "same_strongest_shell": true, "mean_change_in_the_largest_principal_value_percent": 6}, "r²SCAN": {"overlap_of_the_atoms'_spins": 0.92, "shells_with_the_same_sign_of_a": "5 of 5", "same_strongest_shell": true, "mean_change_in_the_largest_principal_value_percent": 19}, "PBEsol": {"overlap_of_the_atoms'_spins": 0.77, "shells_with_the_same_sign_of_a": "4 of 5", "same_strongest_shell": true, "mean_change_in_the_largest_principal_value_percent": 35}}, "host_crystal": {"space_group": "I4_1/amd", "primitive_cell_Å": ["-3.7775 0.0000 0.0000", "0.0000 -3.7775 0.0000", "1.8888 1.8888 4.7904"], "supercell_matrix": [[2, -1, 2], [1, -2, -2], [4, 1, 1]], "nearest_image_Å": 12.8}, "run_times": ["a rough start in PBEsol or PBEsol+U, an HSE06 relaxation, and the couplings in HSE06 and then in the three other methods, in VASP (162 atoms): 22,107 s on 16 vCPUs (AMD EPYC).", "a rough start in PBEsol or PBEsol+U and an HSE06 relaxation of the other state, in VASP (162 atoms): 7,782 s on 16 vCPUs (Intel Xeon)."]}